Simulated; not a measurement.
{"subject": "A step of wet etching: the Si–H bond of SiH₂(NH₂)–H, attacked in water by HF₂⁻, with 3 further water molecules", "context": "The cluster is a free molecule that stands for one site of hydrogen-rich nitride or polysilazane, with no lattice to hold it. The etchant is met in buffered and dilute HF. Clusters and etchants are crossed systematically, so this needn't be a workable etch, and one step's rate isn't a film's etch rate.", "cluster_smiles": "N[SiH2:1][H:2]", "etchant_smiles": "[F-:3].F", "numbered_atoms": "1 is the centre, 2 leaves it, and 3 or an atom like it attacks. Protons on N, O, S and halogens are free to move, so the names are of the starting forms.", "total_charge": -1, "method": {"search": "A learned potential (OrbMol-v2), with a correction for the solvent that we fitted to DFT, searched at random for the complexes, intermediates and saddles, with protons passing directly or by way of the other molecules. It kept only paths on which the named etchant breaks the named bond, though a water may bind the centre too, and which leave the cluster's other bonds whole. So an attack by another of the molecules, on another bond or on a capping group may be faster. Most of that search ran on a quicker network that we taught to copy the potential, which then refined the lowest. All structures are closed shells, so no path by way of radicals, or of the solid's own electrons and holes, was searched.", "structures_and_vibrations": "B3LYP-D4 in PySCF, in a C-PCM continuum of water with SMD's radii (but at least 2 Å for metals), then converged the lowest candidates, followed each saddle downhill to both its ends by relaxations in short steps, and gave the vibrations, by differences of its forces. Its basis is def2-SVP on H to F, and def2-TZVP on heavier atoms without the main groups' f functions, with diffuse functions on N, chalcogens and halogens. Every structure, vibration and energy here is from DFT or beyond. ", "energies": "Final energies are single points by PySCF, in the def2-TZVPD basis with density fitting, in SMD's continuum of water at 25 °C, with SMD18's radii for Br and I and at least 2 Å for each metal. Elements past Kr have def2's scalar-relativistic core potentials, and there is no other relativity, no spin–orbit coupling and no counterpoise correction. The second continuum is C-PCM, with 1.2 times the van der Waals radii (1.32 Å for H, and at least 2.4 Å for metals) and no surface tensions. The values in a vacuum are on the same structures. There most ions with two or more negative charges don't bind their last electrons, which only the basis holds in. CCSD(T) is a composite estimate of its basis limit in a vacuum, with ωB97M-V's solvation energy added: Hartree–Fock in quadruple zeta, MP2's correlation extrapolated from triple and quadruple zeta (both by PySCF), and Psi4's DLPNO-CCSD(T) less its local MP2 in triple zeta, with its normal cut-offs, but for a tight one on pairs and looser ones on triples. The bases are jun-cc-pV(n+d)Z for H, B to F and Al to Cl, cc-pwCVnZ for the d block, and aug-cc-pwCVnZ less its highest diffuse shell for the heavier p block, with core potentials from Cu on. The d block's outer cores and the heavier p block's d shells are correlated, and other cores are frozen. On 14 small reactions of ours, the local approximation was 0.014 eV (0.6% of their mean size) from canonical CCSD(T) on average, and at most 0.04 eV (3%), and bound every complex a little too weakly.", "charges_and_bond_orders": "Charges, Wiberg's bond orders (both in intrinsic atomic orbitals) and frontier levels are ωB97M-V's in SMD. Atoms are numbered by their lines in that point's own structure, and angles are in degrees.", "free_energies": "A free energy adds to each method's energy the zero-point and thermal terms of a rigid rotor and harmonic oscillator, with Grimme's free-rotor entropy for soft modes, at 1 mol/L. Each state is the lowest arrangement that was found for it, with no symmetry number or entropy of conformers, so values are for one bond. Changes of conformer and of hydrogen bonds, the moves of protons away from an intermediate's centre or within the reactants' and products' complexes, and a metal's uptake of water are all taken to be fast.", "barriers_and_rates": "The barrier is the largest rise in free energy along the path, from the separate reactants, their complex, or any intermediate that is reached before that rise's top. B3LYP-D4, with estimated thermal terms, judges which minima off the path are so reached. But where such a minimum seemed deep enough to raise the barrier, and its way in lay within about 30 kJ/mol of that top, ωB97M-V at 25 °C settles it for all methods. Every method's barrier is along the path that is lowest by ωB97M-V, which needn't be its own lowest. Rates are Eyring's, with no tunnelling or recrossing. The continuum is that of pure water at 25 °C at every temperature, which is a rough stand-in for a hot or concentrated bath, and its own entropy is counted in the energy. Bringing molecules together costs a gas's entropy here, so a barrier from the separate reactants probably grows too fast with temperature, by roughly 15 kJ/mol in 100 K, and these rates give no reliable activation energy."}, "known_errors": "These calculations missed their check against measurements, in every method. On 31 measured rates of molecules in water, ωB97M-V's barriers are 13 kJ/mol (17%) off on average, which is over a hundredfold in rate. It orders 49 of 53 clearly different pairs of molecules' rates rightly, but its differences are about as far off as the measured ones are large. Against 19 etch rates of Si, Ge and their compounds, each taken as one site's barrier, it's 27 kJ/mol (30%) off, and orders only 16 of 21 clear pairs rightly, so it doesn't predict selectivities. Its 22 activation energies are 30 kJ/mol (51%) too low on average. No molecule tested an oxidation, fluoride's attack on Si, or any bond of Si or Ge but Si–O, and nothing tested HfO₂, ZrO₂, a low-k film or any III–V compound but AlN. For Si–Si and Si–H bonds, ωB97M-V's barriers are 4 kJ/mol (5%) off on average against five etch rates of silicon, in baths with no oxidant. In our own tests, three new searches in place of the one, with an earlier and less thorough way of following them up, moved 102 barriers by 4 kJ/mol (6%) on average, 13 of them by over 10, and by at most 26. Converging and vibrating the structures again in a triple-zeta basis on every atom moved 21 smaller cases' barriers by 1.2 kJ/mol (1.4%) on average, and by at most 4. The forces leave out the grid's response. Adding it, on a finer grid, moved 34 structures' free energies by 0.3 kJ/mol on average (0.4% of a typical barrier), and by at most 3.", "separate_reactants": {"about": "The zero of every level is the cluster alone at 1 mol/L, and the etchant together with its waters at 1 mol/L, each in the continuum. The etchant's waters are arranged as in a further search, for forms with fewer hydrogen bonds, whose softer vibrations lower the free energy. ", "cluster": {"centre": "Si2", "centre's_charge": 0.96, "centre's_neighbours": [{"atoms": "Si2–H5", "group": "H, which leaves", "length_ang": 1.484, "bond_order": 0.93, "charge": -0.17}, {"atoms": "Si2–N1", "group": "NH₂", "length_ang": 1.726, "bond_order": 0.86, "charge": -1.05, "hydrogen_bonds_accepted": 0, "angle_from_the_leaving_atom": 108}, {"atoms": "Si2–H6", "group": "H", "length_ang": 1.485, "bond_order": 0.93, "charge": -0.17, "angle_from_the_leaving_atom": 110}, {"atoms": "Si2–H7", "group": "H", "length_ang": 1.493, "bond_order": 0.88, "charge": -0.2, "angle_from_the_leaving_atom": 107}], "highest_filled_eV": -9.718, "lowest_empty_eV": 1.285}, "etchant_with_its_waters": {"molecules": "HF₂⁻ + 3 H₂O", "highest_filled_eV": -11.33, "imaginary_modes_counted_as_real_per_cm": ["52i"]}}, "mechanism": "associative: the centre takes a new group, and the bond breaks afterwards", "lowest_path_found": [{"point": "the reactants' complex", "molecules": "SiH₆N⁺ + 2 F⁻ + 3 H₂O", "free_energy_at_25_C_kJ_per_mol": {"ωB97M-V": 40.9, "PBE0-D3(BJ)": 34.1, "r²SCAN-D4": 28.8, "LC-ωPBE-D3(BJ)": 39.2, "CCSD(T)": 47.0, "ωB97M-V in C-PCM": 48.0}, "energy_without_thermal_terms_by_ωB97M-V_kJ_per_mol": -35.5, "centre": "Si2", "centre's_charge": 0.95, "centre's_neighbours": [{"atoms": "Si2–H3", "group": "H, which leaves", "length_ang": 1.477, "bond_order": 0.95, "charge": -0.14}, {"atoms": "Si2–N1", "group": "NH₃", "length_ang": 1.806, "bond_order": 0.7, "charge": -0.83, "hydrogen_bonds_accepted": 0, "angle_from_the_leaving_atom": 107}, {"atoms": "Si2–H11", "group": "H", "length_ang": 1.473, "bond_order": 0.95, "charge": -0.14, "angle_from_the_leaving_atom": 112}, {"atoms": "Si2–H12", "group": "H", "length_ang": 1.477, "bond_order": 0.95, "charge": -0.14, "angle_from_the_leaving_atom": 112}]}, {"point": "saddle 1", "what": "Between the two ends of its descents, Si2–F4 forms.", "unstable_mode_per_cm": "99i", "that_mode_mostly_changes": ["Si2–F4"], "free_energy_at_25_C_kJ_per_mol": {"ωB97M-V": 48.2, "PBE0-D3(BJ)": 47.7, "r²SCAN-D4": 40.6, "LC-ωPBE-D3(BJ)": 49.4, "CCSD(T)": 56.1, "ωB97M-V in C-PCM": 54.2}, "energy_without_thermal_terms_by_ωB97M-V_kJ_per_mol": -25.4, "centre": "Si2", "centre's_charge": 0.96, "centre's_neighbours": [{"atoms": "Si2–H3", "group": "H, which leaves", "length_ang": 1.503, "bond_order": 0.87, "charge": -0.22}, {"atoms": "Si2–N1", "group": "NH₃", "length_ang": 1.831, "bond_order": 0.66, "charge": -0.81, "hydrogen_bonds_accepted": 0, "angle_from_the_leaving_atom": 97}, {"atoms": "Si2–F4", "group": "F", "length_ang": 2.232, "bond_order": 0.17, "charge": -0.65, "hydrogen_bonds_accepted": 3, "angle_from_the_leaving_atom": 176}, {"atoms": "Si2–H11", "group": "H", "length_ang": 1.472, "bond_order": 0.94, "charge": -0.16, "angle_from_the_leaving_atom": 103}, {"atoms": "Si2–H12", "group": "H", "length_ang": 1.473, "bond_order": 0.94, "charge": -0.15, "angle_from_the_leaving_atom": 103}]}, {"point": "intermediate 1", "what": "an adduct", "molecules": "SiH₆NF + F⁻ + 3 H₂O", "free_energy_at_25_C_kJ_per_mol": {"ωB97M-V": -21.7, "PBE0-D3(BJ)": -20.9, "r²SCAN-D4": -26.0, "LC-ωPBE-D3(BJ)": -20.0, "CCSD(T)": -17.4, "ωB97M-V in C-PCM": -20.2}, "energy_without_thermal_terms_by_ωB97M-V_kJ_per_mol": -91.3, "centre": "Si2", "centre's_charge": 1.02, "centre's_neighbours": [{"atoms": "Si2–H3", "group": "H, which leaves", "length_ang": 1.482, "bond_order": 0.91, "charge": -0.19}, {"atoms": "Si2–N1", "group": "NH₃", "length_ang": 2.037, "bond_order": 0.43, "charge": -0.77, "hydrogen_bonds_accepted": 0, "angle_from_the_leaving_atom": 89}, {"atoms": "Si2–F4", "group": "F", "length_ang": 1.756, "bond_order": 0.43, "charge": -0.66, "hydrogen_bonds_accepted": 1, "angle_from_the_leaving_atom": 94}, {"atoms": "Si2–H11", "group": "H", "length_ang": 1.482, "bond_order": 0.9, "charge": -0.2, "angle_from_the_leaving_atom": 119}, {"atoms": "Si2–H12", "group": "H", "length_ang": 1.482, "bond_order": 0.9, "charge": -0.2, "angle_from_the_leaving_atom": 119}], "imaginary_modes_counted_as_real_per_cm": ["34i"]}, {"point": "saddle 2", "what": "Between the two ends of its descents, Si2–F4 forms.", "unstable_mode_per_cm": "134i", "that_mode_mostly_changes": ["Si2–F4"], "free_energy_at_25_C_kJ_per_mol": {"ωB97M-V": 12.8, "PBE0-D3(BJ)": 18.7, "r²SCAN-D4": 8.1, "LC-ωPBE-D3(BJ)": 20.4, "CCSD(T)": 21.1, "ωB97M-V in C-PCM": 15.2}, "energy_without_thermal_terms_by_ωB97M-V_kJ_per_mol": -69.4, "centre": "Si2", "centre's_charge": 1.04, "centre's_neighbours": [{"atoms": "Si2–H3", "group": "H, which leaves", "length_ang": 1.488, "bond_order": 0.84, "charge": -0.24}, {"atoms": "Si2–N1", "group": "NH₃", "length_ang": 2.033, "bond_order": 0.43, "charge": -0.76, "hydrogen_bonds_accepted": 0, "angle_from_the_leaving_atom": 87}, {"atoms": "Si2–F4", "group": "F", "length_ang": 2.284, "bond_order": 0.16, "charge": -0.69, "hydrogen_bonds_accepted": 2, "angle_from_the_leaving_atom": 77}, {"atoms": "Si2–F5", "group": "F", "length_ang": 1.765, "bond_order": 0.43, "charge": -0.64, "hydrogen_bonds_accepted": 1, "angle_from_the_leaving_atom": 92}, {"atoms": "Si2–H11", "group": "H", "length_ang": 1.489, "bond_order": 0.84, "charge": -0.24, "angle_from_the_leaving_atom": 153}, {"atoms": "Si2–H12", "group": "H", "length_ang": 1.511, "bond_order": 0.84, "charge": -0.26, "angle_from_the_leaving_atom": 103}]}, {"point": "intermediate 2", "what": "an adduct", "molecules": "SiH₆NF₂⁻ + 3 H₂O", "free_energy_at_25_C_kJ_per_mol": {"ωB97M-V": -7.4, "PBE0-D3(BJ)": 0.1, "r²SCAN-D4": -13.5, "LC-ωPBE-D3(BJ)": 1.9, "CCSD(T)": -1.3, "ωB97M-V in C-PCM": -5.5}, "energy_without_thermal_terms_by_ωB97M-V_kJ_per_mol": -89.5, "centre": "Si2", "centre's_charge": 1.07, "centre's_neighbours": [{"atoms": "Si2–H3", "group": "H, which leaves", "length_ang": 1.533, "bond_order": 0.81, "charge": -0.3}, {"atoms": "Si2–N1", "group": "NH₃", "length_ang": 2.046, "bond_order": 0.39, "charge": -0.75, "hydrogen_bonds_accepted": 0, "angle_from_the_leaving_atom": 89}, {"atoms": "Si2–F4", "group": "F", "length_ang": 1.793, "bond_order": 0.39, "charge": -0.65, "hydrogen_bonds_accepted": 1, "angle_from_the_leaving_atom": 171}, {"atoms": "Si2–F5", "group": "F", "length_ang": 1.791, "bond_order": 0.39, "charge": -0.65, "hydrogen_bonds_accepted": 1, "angle_from_the_leaving_atom": 89}, {"atoms": "Si2–H11", "group": "H", "length_ang": 1.528, "bond_order": 0.81, "charge": -0.29, "angle_from_the_leaving_atom": 97}, {"atoms": "Si2–H12", "group": "H", "length_ang": 1.534, "bond_order": 0.8, "charge": -0.3, "angle_from_the_leaving_atom": 94}], "imaginary_modes_counted_as_real_per_cm": ["12i"]}, {"point": "saddle 3", "what": "Between the two ends of its descents, Si2–H3 breaks.", "unstable_mode_per_cm": "300i", "that_mode_mostly_changes": ["Si2–H3"], "free_energy_at_25_C_kJ_per_mol": {"ωB97M-V": 43.5, "PBE0-D3(BJ)": 43.0, "r²SCAN-D4": 31.0, "LC-ωPBE-D3(BJ)": 53.8, "CCSD(T)": 54.1, "ωB97M-V in C-PCM": 42.3}, "energy_without_thermal_terms_by_ωB97M-V_kJ_per_mol": -23.5, "centre": "Si2", "centre's_charge": 1.37, "centre's_neighbours": [{"atoms": "Si2–H3", "group": "H, which leaves", "length_ang": 2.585, "bond_order": 0.15, "charge": -0.52}, {"atoms": "Si2–N1", "group": "NH₃", "length_ang": 2.015, "bond_order": 0.42, "charge": -0.77, "hydrogen_bonds_accepted": 0, "angle_from_the_leaving_atom": 86}, {"atoms": "Si2–F4", "group": "F", "length_ang": 1.663, "bond_order": 0.54, "charge": -0.63, "hydrogen_bonds_accepted": 0, "angle_from_the_leaving_atom": 175}, {"atoms": "Si2–F5", "group": "F", "length_ang": 1.73, "bond_order": 0.47, "charge": -0.63, "hydrogen_bonds_accepted": 1, "angle_from_the_leaving_atom": 92}, {"atoms": "Si2–H11", "group": "H", "length_ang": 1.473, "bond_order": 0.84, "charge": -0.23, "angle_from_the_leaving_atom": 72}, {"atoms": "Si2–H12", "group": "H", "length_ang": 1.473, "bond_order": 0.84, "charge": -0.23, "angle_from_the_leaving_atom": 72}], "other_imaginary_modes_counted_as_real_per_cm": ["6i"]}, {"point": "intermediate 3", "what": "an intermediate with the bond broken and a new group on the centre", "molecules": "SiH₅NF₂ + H⁻ + 3 H₂O", "free_energy_at_25_C_kJ_per_mol": {"ωB97M-V": 28.3, "PBE0-D3(BJ)": 28.7, "r²SCAN-D4": 17.3, "LC-ωPBE-D3(BJ)": 37.2, "CCSD(T)": 37.2, "ωB97M-V in C-PCM": 28.2}, "energy_without_thermal_terms_by_ωB97M-V_kJ_per_mol": -34.7, "centre": "Si2", "centre's_charge": 1.43, "centre's_neighbours": [{"atoms": "Si2–H3", "group": "H, which leaves", "length_ang": 3.626, "bond_order": 0, "charge": -0.56}, {"atoms": "Si2–N1", "group": "NH₃", "length_ang": 1.992, "bond_order": 0.44, "charge": -0.78, "hydrogen_bonds_accepted": 0, "angle_from_the_leaving_atom": 90}, {"atoms": "Si2–F4", "group": "F", "length_ang": 1.646, "bond_order": 0.59, "charge": -0.61, "hydrogen_bonds_accepted": 0, "angle_from_the_leaving_atom": 178}, {"atoms": "Si2–F5", "group": "F", "length_ang": 1.72, "bond_order": 0.48, "charge": -0.64, "hydrogen_bonds_accepted": 1, "angle_from_the_leaving_atom": 90}, {"atoms": "Si2–H11", "group": "H", "length_ang": 1.476, "bond_order": 0.86, "charge": -0.23, "angle_from_the_leaving_atom": 64}, {"atoms": "Si2–H12", "group": "H", "length_ang": 1.476, "bond_order": 0.86, "charge": -0.23, "angle_from_the_leaving_atom": 63}]}, {"point": "saddle 4", "what": "Between the two ends of its descents, H14 moves from N1 to H3.", "unstable_mode_per_cm": "991i", "that_mode_mostly_changes": ["H3–H14", "N1–H14"], "free_energy_at_25_C_kJ_per_mol": {"ωB97M-V": 43.3, "PBE0-D3(BJ)": 38.9, "r²SCAN-D4": 24.0, "LC-ωPBE-D3(BJ)": 51.9, "CCSD(T)": 53.4, "ωB97M-V in C-PCM": 43.6}, "energy_without_thermal_terms_by_ωB97M-V_kJ_per_mol": -25.2, "centre": "Si2", "centre's_charge": 1.4, "centre's_neighbours": [{"atoms": "Si2–H3", "group": "H, which leaves", "length_ang": 3.54, "bond_order": 0, "charge": -0.47}, {"atoms": "Si2–N1", "group": "NH₃", "length_ang": 1.825, "bond_order": 0.62, "charge": -0.84, "hydrogen_bonds_accepted": 0, "angle_from_the_leaving_atom": 38}, {"atoms": "Si2–F4", "group": "F", "length_ang": 1.77, "bond_order": 0.43, "charge": -0.65, "hydrogen_bonds_accepted": 1, "angle_from_the_leaving_atom": 90}, {"atoms": "Si2–F5", "group": "F", "length_ang": 1.733, "bond_order": 0.46, "charge": -0.68, "hydrogen_bonds_accepted": 0, "angle_from_the_leaving_atom": 88}, {"atoms": "Si2–H11", "group": "H", "length_ang": 1.481, "bond_order": 0.88, "charge": -0.22, "angle_from_the_leaving_atom": 156}, {"atoms": "Si2–H12", "group": "H", "length_ang": 1.479, "bond_order": 0.88, "charge": -0.22, "angle_from_the_leaving_atom": 79}], "other_changing_bonds": [{"atoms": "N1–H14", "length_ang": 1.205, "bond_order": 0.53}, {"atoms": "H3–H14", "length_ang": 1.171, "bond_order": 0.35}]}, {"point": "the products' complex", "molecules": "SiH₄NF₂⁻ + H₂ + 3 H₂O", "free_energy_at_25_C_kJ_per_mol": {"ωB97M-V": -75.4, "PBE0-D3(BJ)": -64.4, "r²SCAN-D4": -79.0, "LC-ωPBE-D3(BJ)": -65.2, "CCSD(T)": -73.0, "ωB97M-V in C-PCM": -79.3}, "energy_without_thermal_terms_by_ωB97M-V_kJ_per_mol": -129.6, "centre": "Si2", "centre's_charge": 1.4, "centre's_neighbours": [{"atoms": "Si2–H3", "group": "H₂, which leaves", "length_ang": 4.0, "bond_order": 0, "charge": 0.0}, {"atoms": "Si2–N1", "group": "NH₂", "length_ang": 1.758, "bond_order": 0.74, "charge": -1.01, "hydrogen_bonds_accepted": 1}, {"atoms": "Si2–F4", "group": "F", "length_ang": 1.751, "bond_order": 0.45, "charge": -0.69, "hydrogen_bonds_accepted": 0}, {"atoms": "Si2–F5", "group": "F", "length_ang": 1.793, "bond_order": 0.41, "charge": -0.66, "hydrogen_bonds_accepted": 1}, {"atoms": "Si2–H11", "group": "H", "length_ang": 1.487, "bond_order": 0.85, "charge": -0.25}, {"atoms": "Si2–H12", "group": "H", "length_ang": 1.49, "bond_order": 0.85, "charge": -0.25}], "imaginary_modes_counted_as_real_per_cm": ["53i"]}], "another_path": {"mechanism": "associative: the centre takes a new group, and the bond breaks afterwards", "points": ["the reactants' complex", "saddle 1", "intermediate 1", {"point": "saddle 5", "what": "Between the two ends of its descents, Si2–O7 forms and H16 moves from O7 to F4.", "unstable_mode_per_cm": "128i", "that_mode_mostly_changes": ["F4–H16", "Si2–O7", "O7–H16"], "free_energy_at_25_C_kJ_per_mol": {"ωB97M-V": 40.4, "PBE0-D3(BJ)": 39.4, "r²SCAN-D4": 30.3, "LC-ωPBE-D3(BJ)": 41.7, "CCSD(T)": 50.3, "ωB97M-V in C-PCM": 39.3}, "energy_without_thermal_terms_by_ωB97M-V_kJ_per_mol": -37.4, "centre": "Si2", "centre's_charge": 1.08, "centre's_neighbours": [{"atoms": "Si2–H3", "group": "H, which leaves", "length_ang": 1.53, "bond_order": 0.81, "charge": -0.29}, {"atoms": "Si2–N1", "group": "NH₃", "length_ang": 2.031, "bond_order": 0.42, "charge": -0.75, "hydrogen_bonds_accepted": 0, "angle_from_the_leaving_atom": 89}, {"atoms": "Si2–F5", "group": "F", "length_ang": 1.734, "bond_order": 0.45, "charge": -0.68, "hydrogen_bonds_accepted": 0, "angle_from_the_leaving_atom": 96}, {"atoms": "Si2–O7", "group": "OH₂", "length_ang": 2.053, "bond_order": 0.3, "charge": -0.76, "hydrogen_bonds_accepted": 1, "angle_from_the_leaving_atom": 175}, {"atoms": "Si2–H11", "group": "H", "length_ang": 1.509, "bond_order": 0.79, "charge": -0.28, "angle_from_the_leaving_atom": 97}, {"atoms": "Si2–H12", "group": "H", "length_ang": 1.52, "bond_order": 0.75, "charge": -0.29, "angle_from_the_leaving_atom": 96}], "other_changing_bonds": [{"atoms": "F4–H16", "length_ang": 1.19, "bond_order": 0.36}, {"atoms": "O7–H16", "length_ang": 1.165, "bond_order": 0.47}]}, {"point": "intermediate 4", "what": "an adduct", "molecules": "SiH₇NOF⁻ + HF + 2 H₂O", "free_energy_at_25_C_kJ_per_mol": {"ωB97M-V": 33.0, "PBE0-D3(BJ)": 34.9, "r²SCAN-D4": 22.7, "LC-ωPBE-D3(BJ)": 37.0, "CCSD(T)": 40.1, "ωB97M-V in C-PCM": 31.1}, "energy_without_thermal_terms_by_ωB97M-V_kJ_per_mol": -49.6, "centre": "Si2", "centre's_charge": 1.02, "centre's_neighbours": [{"atoms": "Si2–H3", "group": "H, which leaves", "length_ang": 1.532, "bond_order": 0.81, "charge": -0.29}, {"atoms": "Si2–N1", "group": "NH₃", "length_ang": 2.045, "bond_order": 0.38, "charge": -0.75, "hydrogen_bonds_accepted": 0, "angle_from_the_leaving_atom": 87}, {"atoms": "Si2–F5", "group": "F", "length_ang": 1.786, "bond_order": 0.39, "charge": -0.66, "hydrogen_bonds_accepted": 1, "angle_from_the_leaving_atom": 90}, {"atoms": "Si2–O7", "group": "OH", "length_ang": 1.894, "bond_order": 0.41, "charge": -0.8, "hydrogen_bonds_accepted": 2, "angle_from_the_leaving_atom": 171}, {"atoms": "Si2–H11", "group": "H", "length_ang": 1.529, "bond_order": 0.81, "charge": -0.3, "angle_from_the_leaving_atom": 95}, {"atoms": "Si2–H12", "group": "H", "length_ang": 1.529, "bond_order": 0.81, "charge": -0.28, "angle_from_the_leaving_atom": 97}]}, {"point": "saddle 6", "what": "Between the two ends of its descents, Si2–H3 breaks and H17 moves from F5 to H3.", "unstable_mode_per_cm": "534i", "that_mode_mostly_changes": ["F5–H17", "H3–H17", "Si2–H3"], "free_energy_at_25_C_kJ_per_mol": {"ωB97M-V": 49.2, "PBE0-D3(BJ)": 45.8, "r²SCAN-D4": 29.0, "LC-ωPBE-D3(BJ)": 53.0, "CCSD(T)": 59.7, "ωB97M-V in C-PCM": 48.2}, "energy_without_thermal_terms_by_ωB97M-V_kJ_per_mol": -19.0, "centre": "Si2", "centre's_charge": 1.23, "centre's_neighbours": [{"atoms": "Si2–H3", "group": "H, which leaves", "length_ang": 1.761, "bond_order": 0.38, "charge": -0.28}, {"atoms": "Si2–N1", "group": "NH₃", "length_ang": 2.044, "bond_order": 0.4, "charge": -0.76, "hydrogen_bonds_accepted": 0, "angle_from_the_leaving_atom": 82}, {"atoms": "Si2–F4", "group": "F", "length_ang": 1.752, "bond_order": 0.44, "charge": -0.64, "hydrogen_bonds_accepted": 1, "angle_from_the_leaving_atom": 89}, {"atoms": "Si2–O7", "group": "OH", "length_ang": 1.755, "bond_order": 0.56, "charge": -0.91, "hydrogen_bonds_accepted": 1, "angle_from_the_leaving_atom": 173}, {"atoms": "Si2–H11", "group": "H", "length_ang": 1.5, "bond_order": 0.77, "charge": -0.27, "angle_from_the_leaving_atom": 83}, {"atoms": "Si2–H12", "group": "H", "length_ang": 1.501, "bond_order": 0.78, "charge": -0.28, "angle_from_the_leaving_atom": 88}], "other_changing_bonds": [{"atoms": "H3–H17", "length_ang": 1.001, "bond_order": 0.4}, {"atoms": "F5–H17", "length_ang": 1.151, "bond_order": 0.4}]}, "the products' complex"]}, "net_reaction": {"about": "That bond's reaction with the neutral reagent, between separate molecules in the continuum with no explicit water, each at 1 mol/L but for water, which is pure. Against eight measured equilibria, ωB97M-V's net reactions are 28 kJ/mol (109%) too favourable for the four in which HF replaces a borate's OH, and 6 (47%) off on average for the rest. Against the NBS tables (Wagman et al., J. Phys. Chem. Ref. Data 11, Suppl. 2, 1982), ωB97M-V in SMD hydrates a lone HF 14 kJ/mol (43%) too weakly, and a water 4 kJ/mol (16%) too strongly, which by itself makes the side with HF too high.", "smiles": "F + N[SiH3] >> N[SiH2]F + [H][H]", "free_energy_at_25_C_kJ_per_mol": {"ωB97M-V": -121.5, "PBE0-D3(BJ)": -112.2, "r²SCAN-D4": -127.0, "LC-ωPBE-D3(BJ)": -116.5, "CCSD(T)": -120.0, "ωB97M-V in C-PCM": -125.6}, "energy_without_thermal_terms_by_ωB97M-V_kJ_per_mol": -119.0}, "other_saddles_or_held_points": {"about": "These are the structures' own B3LYP-D4 energies, with no thermal terms, above the reactants' complex. None is on the paths above.", "list": [{"between": ["the products' complex", "intermediate 2"], "is_a_saddle": true, "energy_kJ_per_mol": 49.4, "changing_bonds_ang": ["Si–H 1.97", "H–H 0.92", "O–H 1.40"]}]}, "starts_in_the_search": 9334, "series": ["Si–H, with H or NH₂ on the centre, in which what changes is the number of NH₂ groups on the centre", "SiH₂(NH₂)–H with each etchant"], "structures_ang": {"the separate cluster": ["N -0.446 -0.321 -0.923", "Si 0.387 0.194 0.498", "H -0.854 -1.256 -0.936", "H -1.079 0.334 -1.383", "H 1.390 -0.844 0.846", "H 1.064 1.480 0.193", "H -0.462 0.414 1.705"], "the reactants' complex": ["N 0.485 -0.809 1.215", "Si 1.895 -1.472 0.301", "H 1.792 -2.945 0.355", "F -1.779 -1.081 -0.065", "F 0.391 1.789 1.287", "O -2.244 1.361 0.984", "O 0.728 2.002 -1.334", "O -0.932 -0.078 -2.295", "H 0.418 -1.187 2.167", "H 0.512 0.265 1.300", "H 1.779 -0.962 -1.076", "H 3.117 -0.987 0.972", "H -0.447 -1.011 0.723", "H -2.176 0.458 0.593", "H -1.300 1.612 1.128", "H 0.149 1.290 -1.685", "H 0.614 1.952 -0.351", "H -1.300 -0.482 -1.457", "H -1.700 0.287 -2.758"], "saddle 1": ["N -1.145 1.254 0.367", "Si 0.100 1.358 -0.972", "H -0.083 2.820 -1.268", "F 0.310 -0.792 -0.412", "F -0.027 1.482 2.633", "O 2.086 -1.921 -2.007", "O 1.281 -0.750 2.133", "O -2.050 -1.714 0.246", "H -1.641 0.350 0.390", "H -0.675 1.374 1.360", "H 1.499 1.296 -0.518", "H -0.305 0.709 -2.231", "H -1.853 1.990 0.282", "H 1.432 -1.499 -1.394", "H 2.945 -1.775 -1.585", "H 0.993 -0.855 1.200", "H 0.826 0.089 2.407", "H -1.134 -1.517 -0.074", "H -2.560 -1.903 -0.556"], "intermediate 1": ["N -1.069 1.162 -2.098", "Si -0.706 -0.821 -1.803", "H -1.424 -1.111 -3.067", "F -0.357 -2.512 -1.483", "F 1.156 0.051 1.514", "O 1.149 0.335 4.083", "O 0.338 2.170 0.293", "O 1.160 -2.500 0.924", "H -0.649 1.684 -1.309", "H -2.068 1.389 -2.125", "H -1.481 -0.683 -0.547", "H 0.734 -0.473 -1.857", "H -0.658 1.523 -2.964", "H 1.138 0.211 3.091", "H 0.499 -0.299 4.419", "H 0.642 1.343 0.771", "H -0.205 2.647 0.937", "H 0.651 -2.590 0.098", "H 1.150 -1.525 1.125"], "saddle 2": ["N 0.267 1.638 1.723", "Si 1.187 0.586 0.246", "H 0.097 1.041 -0.660", "F -0.432 -0.996 0.547", "F 1.878 -0.436 -1.016", "O -1.992 -0.356 2.478", "O -1.645 -1.519 -1.717", "O 0.630 -0.935 -3.347", "H -0.551 1.133 2.090", "H 0.891 1.813 2.516", "H 1.753 -0.284 1.314", "H 2.216 1.685 0.119", "H -2.838 -0.086 2.091", "H -0.066 2.550 1.396", "H -1.437 -0.663 1.703", "H -0.939 -1.362 -2.377", "H -1.200 -1.320 -0.851", "H 1.145 -0.759 -2.525", "H 1.036 -1.727 -3.731"], "intermediate 2": ["N -1.298 0.070 -0.737", "Si -0.220 -1.628 -1.117", "H 0.011 -1.115 -2.543", "F -0.512 -1.952 0.622", "F 1.194 -0.674 -0.568", "O 0.027 2.291 1.547", "O 1.793 1.910 -0.623", "O -0.002 -0.287 2.634", "H -0.810 0.760 -0.157", "H -2.171 -0.154 -0.254", "H 0.641 -2.883 -1.235", "H -1.554 -2.301 -1.463", "H 0.664 2.237 0.802", "H -1.552 0.539 -1.610", "H 0.042 1.391 1.946", "H 1.449 2.293 -1.443", "H 1.583 0.947 -0.684", "H -0.149 -0.915 1.886", "H 0.864 -0.529 2.997"], "saddle 3": ["N -0.993 1.019 1.881", "Si 0.469 -0.295 1.438", "H 0.481 0.785 -0.910", "F 0.350 -0.885 2.989", "F 1.725 -1.404 1.008", "O 0.313 -0.786 -2.751", "O 1.699 -2.800 -1.409", "O -1.264 2.467 -0.757", "H -1.859 0.553 2.170", "H -0.729 1.658 2.638", "H 1.411 0.837 1.466", "H -0.517 -1.015 0.614", "H 0.360 -0.106 -1.985", "H -1.222 1.600 1.058", "H -0.628 -1.009 -2.818", "H 1.201 -2.137 -1.942", "H 1.749 -2.383 -0.527", "H -2.014 2.136 -1.273", "H -0.533 1.765 -0.890"], "intermediate 3": ["N -0.925 0.946 1.968", "Si 0.267 -0.617 1.645", "H 0.782 0.484 -1.771", "F -0.013 -1.080 3.200", "F 1.299 -1.964 1.368", "O -1.150 -0.721 -2.819", "O 2.192 -1.607 -1.397", "O -0.600 2.239 -0.660", "H -1.892 0.688 2.189", "H -0.600 1.561 2.721", "H 1.363 0.347 1.427", "H -0.706 -1.073 0.634", "H -0.367 -0.251 -2.396", "H -0.944 1.508 1.096", "H -0.880 -1.651 -2.848", "H 1.647 -0.782 -1.559", "H 1.978 -1.849 -0.479", "H -1.408 2.290 -1.193", "H -0.042 1.533 -1.123"], "saddle 4": ["N 0.866 1.244 -0.797", "Si -0.028 0.376 -2.130", "H 1.587 -0.165 0.974", "F -1.538 0.736 -1.280", "F 1.492 0.048 -2.896", "O 0.161 -2.236 0.928", "O -0.211 0.899 2.584", "O -2.104 -0.601 1.055", "H 0.304 1.956 -0.321", "H 1.731 1.687 -1.120", "H -0.499 1.161 -3.294", "H -0.279 -1.070 -1.940", "H 0.344 -2.715 1.750", "H 1.225 0.506 0.085", "H 0.776 -1.445 0.955", "H -0.984 0.475 2.152", "H 0.544 0.532 2.062", "H -1.998 -0.111 0.213", "H -1.388 -1.277 1.020"], "the products' complex": ["N -0.798 1.388 -1.352", "Si -1.258 -0.309 -1.400", "H -1.046 -1.840 2.289", "F -2.769 0.043 -0.589", "F 0.289 -0.693 -2.221", "O 0.566 1.928 1.001", "O 2.503 -1.283 -0.736", "O 1.724 -0.400 1.812", "H -1.566 2.057 -1.306", "H -0.890 -1.894 3.034", "H -0.846 -1.193 -0.277", "H -1.988 -0.892 -2.561", "H 0.051 1.731 0.159", "H -0.123 1.692 -2.053", "H -0.092 2.269 1.625", "H 1.716 -1.076 -1.283", "H 2.245 -1.002 0.171", "H 1.009 -0.974 2.128", "H 1.272 0.447 1.560"], "saddle 5": ["N 0.591 -1.535 -0.429", "Si -0.423 -0.190 -1.564", "H 0.192 -0.826 -2.813", "F -3.221 -0.162 0.972", "F -1.346 1.016 -2.401", "O 2.568 1.120 0.587", "O -1.120 0.575 0.209", "O 0.541 0.407 2.390", "H 0.450 -2.484 -0.784", "H 1.601 -1.362 -0.417", "H -1.604 -1.122 -1.441", "H 0.711 0.791 -1.316", "H 0.283 -1.536 0.547", "H 1.945 0.889 1.312", "H 1.997 1.080 -0.205", "H -2.168 0.212 0.566", "H -1.177 1.539 0.117", "H -0.115 0.484 1.651", "H 0.295 1.102 3.019"], "intermediate 4": ["N 0.624 -1.466 -0.445", "Si -0.506 -0.183 -1.566", "H 0.126 -0.818 -2.808", "F -3.203 -0.017 0.920", "F 0.879 0.937 -1.439", "O 2.512 1.240 0.727", "O -1.036 0.534 0.105", "O 0.455 0.240 2.399", "H 1.554 -1.106 -0.214", "H 0.175 -1.717 0.440", "H -1.622 -1.220 -1.444", "H -1.330 0.871 -2.307", "H 0.759 -2.336 -0.967", "H 1.896 0.924 1.422", "H 1.969 1.184 -0.088", "H -2.248 0.226 0.540", "H -0.978 1.501 0.072", "H -0.136 0.332 1.609", "H 0.109 0.874 3.045"], "saddle 6": ["N -0.211 0.199 1.744", "Si 0.152 0.132 -0.267", "H -1.598 0.311 -0.353", "F 0.205 0.106 -2.018", "F -3.069 -1.122 -0.996", "O 2.768 1.427 2.149", "O 1.889 0.077 -0.021", "O -1.564 -1.610 -3.254", "H -0.306 -0.731 2.164", "H -1.065 0.717 1.967", "H 0.116 1.631 -0.235", "H -0.061 -1.353 -0.209", "H 0.562 0.670 2.227", "H 2.506 0.955 1.315", "H 2.765 2.366 1.911", "H 2.246 -0.824 -0.025", "H -2.271 -0.371 -0.642", "H -2.218 -1.554 -2.527", "H -0.848 -1.026 -2.930"]}, "run_times": ["search by a learned potential (OrbMol-v2) plus a model of solvation, 2 runs (12 to 19 atoms): 333 to 1,161 s each on 16 vCPUs (AMD EPYC).", "convergence of saddles, with the descents to their ends, by B3LYP-D4 in C-PCM water, in PySCF, 7 runs (19 atoms): 309 to 557 s each on 4 vCPUs (AMD EPYC, Intel Xeon).", "relaxation of the lowest candidates by B3LYP-D4 in C-PCM water, in PySCF, 12 runs (2 to 19 atoms): 12 to 320 s each on 4 vCPUs (AMD EPYC, Intel Xeon).", "vibrations by B3LYP-D4 in C-PCM water, in PySCF, 12 runs (19 atoms): 158 to 274 s each on 16 vCPUs (AMD EPYC, Intel Xeon).", "def2-TZVPD single points in PySCF, in four functionals in SMD water, and in ωB97M-V also in C-PCM and a vacuum, 18 runs (2 to 19 atoms): 5 to 425 s each on 4 vCPUs (AMD EPYC, Intel Xeon).", "search by a learned potential (OrbMol-v2) plus a model of solvation, 4 runs (2 to 7 atoms): 11 to 27 s each on 4 vCPUs (AMD EPYC).", "vibrations by B3LYP-D4 in C-PCM water, in PySCF, 5 runs (2 to 12 atoms): 4 to 189 s each on 4 vCPUs (AMD EPYC)."]}